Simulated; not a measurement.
{"material": "amorphous Hf₀.₇Al₀.₃O₁.₈₅ on 4H-SiC", "family": "amorphous insulators on GaN and silicon carbide", "design": {"channel": "4H-SiC", "host": "Hf", "guest": "Al", "share": 0.3, "nitrogen": 0}, "what": "one cell of amorphous Hf₀.₇Al₀.₃O₁.₈₅", "formula": "Al12Hf28O74", "method": "Quenched from the melt with the learned potential PET-MAD, which also gave the vibrations, and relaxed with its cell in r²SCAN (our DFT code). The gap with vibrations is from one snapshot, so its difference from the gap at rest is noisy. A gap is at Γ. It passes over one filled level for every 20 anions, and up to as many empty ones that are spread over fewer than ten atoms. The optical permittivity is from r²SCAN in VASP.", "check_against_measurements": {"summary": "Barriers for holes were compared with 18 photoemission values from three groups, mostly of simple oxides on GaN. A change of insulator within one group's values was 0.63 eV off, against 1.03 eV for predicting no change, but among the metal oxides alone it was hardly better than predicting no change. Barriers for electrons failed the same check (1.6 eV off, no better than no change), and oxynitrides, the interface's own dipole and the other properties are unchecked.", "properties": {"barrier for holes": {"bar": "missed, with an error in a change of 0.63 eV, where 0.5 was allowed and predicting no change gives 1.03", "least_change_taken_as_resolved": "0.65 eV"}}, "failed": {"barrier for electrons": "an error in a change of 1.63 eV, against a bar of 0.50 and 1.60 for predicting no change"}}, "known_limit": "Against 12 measured cases on GaN and SiC, ten of this method's conduction edges were within about 0.8 eV, as often high as low. MgO's was about 3 eV too low, and that of an oxide of Al and Ti 1.5 eV too high. So a change in the barrier for electrons between insulators was no better than predicting none.", "caveats": ["By our own rule, a cell is partly crystallised if its cations' strongest Bragg peak is over half a perfect crystal's. Glassy ones have 0.15 to 0.4 of it, and some lie between.", "The hybrid's gaps of these glasses can miss those of real films by about 2 eV either way. Silica's is 9.9 eV against a measured 8.9 (Afanas'ev and Stesmans, 2000), and MgO's barriers on GaN are 2.3 eV for holes and 0.1 for electrons, against a measured 1.2 and 2.8 (Supardan and colleagues, 2019)."], "quench_ps": 13.8, "partly_crystallised": false, "density_g_cm3": 7.673, "optical_permittivity_zz": 3.814, "gap_ev": {"r2scan": 4.556, "hse06": 5.672, "dielectric_dependent_pbe0": 6.554, "dielectric_dependent_pbe0_with_vibrations": 6.435}, "cations": {"Al": {"anions_around": 4.667, "median_bond_angstrom": 1.807}, "Hf": {"anions_around": 6.393, "median_bond_angstrom": 2.109}}, "largest_force_left_ev_angstrom": 0.047, "structure_from_learned_potential": {"lattice_angstrom": [[11.221, 0.0, 0.0], [0.0, 11.221, 0.0], [0.0, 0.0, 11.221]], "sites_fractional": [["O", 0.1035, 0.2185, 0.3939], ["O", 0.6016, 0.4206, 0.908], ["O", 0.3983, 0.9972, 0.0563], ["Hf", 0.8738, 0.9759, 0.2714], ["O", 0.0746, 0.126, 0.1712], ["Hf", 0.1828, 0.3123, 0.9033], ["Hf", 0.9641, 0.9458, 0.5505], ["O", 0.0967, 0.5444, 0.448], ["Hf", 0.9618, 0.6579, 0.3884], ["O", 0.2791, 0.4465, 0.9907], ["O", 0.8044, 0.6685, 0.0831], ["O", 0.9249, 0.7903, 0.9009], ["O", 0.7984, 0.6069, 0.3079], ["O", 0.7912, 0.4937, 0.7753], ["O", 0.5332, 0.8195, 0.068], ["Hf", 0.1992, 0.7666, 0.6079], ["Al", 0.39, 0.1628, 0.7323], ["Hf", 0.7711, 0.8335, 0.8165], ["O", 0.9119, 0.7959, 0.2733], ["Hf", 0.3012, 0.3198, 0.1533], ["O", 0.6797, 0.3164, 0.157], ["Al", 0.1418, 0.0795, 0.3171], ["Al", 0.9073, 0.1587, 0.8722], ["Hf", 0.5658, 0.2733, 0.5609], ["O", 0.0252, 0.9878, 0.3772], ["O", 0.9799, 0.4781, 0.6827], ["O", 0.1579, 0.725, 0.7881], ["O", 0.8973, 0.3325, 0.5118], ["Hf", 0.9431, 0.4679, 0.8684], ["O", 0.2669, 0.7088, 0.4448], ["O", 0.503, 0.9437, 0.4329], ["O", 0.5994, 0.5748, 0.1262], ["Al", 0.0229, 0.2329, 0.5287], ["O", 0.711, 0.9274, 0.1854], ["O", 0.3964, 0.8414, 0.2593], ["O", 0.8413, 0.4187, 0.0167], ["Hf", 0.6046, 0.5137, 0.7658], ["O", 0.8599, 0.1807, 0.0246], ["Al", 0.8252, 0.2837, 0.3769], ["O", 0.2943, 0.19, 0.2692], ["O", 0.0019, 0.2908, 0.86], ["Al", 0.5021, 0.5191, 0.2372], ["O", 0.956, 0.9386, 0.1082], ["O", 0.4611, 0.3714, 0.1917], ["O", 0.3871, 0.6008, 0.2995], ["Hf", 0.6747, 0.5984, 0.451], ["Hf", 0.6967, 0.2919, 0.9791], ["Al", 0.8396, 0.4601, 0.6107], ["Al", 0.5715, 0.272, 0.2797], ["O", 0.6231, 0.4678, 0.3274], ["O", 0.1119, 0.9153, 0.6722], ["O", 0.2962, 0.4399, 0.4827], ["Hf", 0.4768, 0.7981, 0.7734], ["O", 0.8268, 0.8858, 0.6582], ["Hf", 0.7588, 0.4911, 0.1748], ["Hf", 0.4457, 0.7582, 0.4227], ["O", 0.2668, 0.0523, 0.4265], ["O", 0.6057, 0.9174, 0.7174], ["O", 0.2679, 0.5904, 0.6508], ["O", 0.5341, 0.1132, 0.2264], ["O", 0.2773, 0.6518, 0.0549], ["O", 0.4261, 0.0326, 0.8184], ["O", 0.0978, 0.3507, 0.0771], ["O", 0.5879, 0.1507, 0.975], ["Hf", 0.9538, 0.256, 0.1506], ["Al", 0.2504, 0.5574, 0.3736], ["O", 0.0531, 0.6371, 0.2169], ["O", 0.7652, 0.2026, 0.8204], ["O", 0.1725, 0.0198, 0.9478], ["O", 0.4424, 0.6129, 0.7969], ["O", 0.634, 0.7622, 0.5309], ["Hf", 0.9637, 0.7539, 0.095], ["O", 0.6773, 0.2543, 0.4059], ["Al", 0.3928, 0.5169, 0.5832], ["O", 0.1677, 0.462, 0.8036], ["Hf", 0.657, 0.9365, 0.5364], ["O", 0.8844, 0.3845, 0.265], ["O", 0.1327, 0.8268, 0.0357], ["Hf", 0.6247, 0.0876, 0.7931], ["O", 0.0281, 0.5833, 0.9787], ["O", 0.6474, 0.702, 0.7991], ["O", 0.6452, 0.1121, 0.6042], ["O", 0.9673, 0.1107, 0.5972], ["O", 0.4946, 0.601, 0.5098], ["Hf", 0.3273, 0.827, 0.0888], ["O", 0.9528, 0.017, 0.8411], ["O", 0.3547, 0.7993, 0.9012], ["Hf", 0.3912, 0.0185, 0.3005], ["O", 0.0352, 0.7715, 0.5101], ["Hf", 0.2855, 0.2438, 0.454], ["O", 0.6905, 0.9541, 0.9225], ["O", 0.2589, 0.1903, 0.8033], ["O", 0.8043, 0.9532, 0.4388], ["O", 0.4638, 0.2777, 0.407], ["O", 0.8453, 0.5931, 0.5214], ["Hf", 0.148, 0.5347, 0.1058], ["Hf", 0.2779, 0.6118, 0.8688], ["Hf", 0.1388, 0.4677, 0.6118], ["Al", 0.1089, 0.9876, 0.0939], ["O", 0.1531, 0.2942, 0.5957], ["Al", 0.321, 0.0766, 0.9372], ["O", 0.3007, 0.2135, 0.0147], ["O", 0.3905, 0.1848, 0.5831], ["O", 0.4765, 0.4181, 0.6633], ["O", 0.3785, 0.8102, 0.6259], ["O", 0.6802, 0.4416, 0.5854], ["O", 0.8681, 0.1602, 0.2866], ["Hf", 0.5836, 0.0029, 0.0768], ["Hf", 0.0753, 0.8901, 0.8514], ["O", 0.5288, 0.2307, 0.7534], ["O", 0.2213, 0.9641, 0.2056], ["Hf", 0.6611, 0.747, 0.1645], ["O", 0.2176, 0.4521, 0.2517], ["O", 0.5923, 0.7127, 0.3213]]}, "structure_after_r2scan": {"lattice_angstrom": [[11.247, -0.024, 0.032], [-0.024, 11.278, -0.157], [0.032, -0.157, 11.101]], "sites_fractional": [["O", 0.1045, 0.218, 0.3969], ["O", 0.6026, 0.4183, 0.9071], ["O", 0.3983, 0.0001, 0.0622], ["Hf", 0.8695, 0.9736, 0.2733], ["O", 0.0782, 0.1271, 0.1711], ["Hf", 0.1837, 0.3122, 0.8981], ["Hf", 0.9663, 0.9495, 0.5531], ["O", 0.0978, 0.5486, 0.4509], ["Hf", 0.9628, 0.6593, 0.3902], ["O", 0.2797, 0.4476, 0.9883], ["O", 0.8007, 0.6701, 0.0827], ["O", 0.9233, 0.7881, 0.9], ["O", 0.8015, 0.6045, 0.3091], ["O", 0.7922, 0.4902, 0.7773], ["O", 0.5318, 0.8202, 0.0511], ["Hf", 0.201, 0.768, 0.6101], ["Al", 0.3902, 0.1575, 0.7323], ["Hf", 0.7735, 0.8343, 0.8151], ["O", 0.9116, 0.796, 0.2765], ["Hf", 0.2999, 0.318, 0.1549], ["O", 0.6795, 0.3154, 0.1556], ["Al", 0.1417, 0.0787, 0.3189], ["Al", 0.9099, 0.158, 0.8645], ["Hf", 0.566, 0.2735, 0.5631], ["O", 0.0239, 0.9899, 0.3783], ["O", 0.9806, 0.4835, 0.6818], ["O", 0.1511, 0.7222, 0.7851], ["O", 0.8973, 0.3313, 0.5144], ["Hf", 0.9458, 0.468, 0.8676], ["O", 0.2687, 0.7083, 0.4459], ["O", 0.5017, 0.9411, 0.4321], ["O", 0.5985, 0.5693, 0.1207], ["Al", 0.0232, 0.2343, 0.5334], ["O", 0.7067, 0.9229, 0.1854], ["O", 0.397, 0.8396, 0.2543], ["O", 0.8411, 0.4191, 0.0149], ["Hf", 0.6059, 0.5151, 0.7694], ["O", 0.8643, 0.1826, 0.0199], ["Al", 0.8254, 0.2833, 0.3768], ["O", 0.2978, 0.1912, 0.2703], ["O", 0.0032, 0.2904, 0.8535], ["Al", 0.5025, 0.5181, 0.2347], ["O", 0.9541, 0.9375, 0.1098], ["O", 0.4598, 0.3695, 0.1917], ["O", 0.3859, 0.598, 0.2976], ["Hf", 0.676, 0.5978, 0.4513], ["Hf", 0.6986, 0.2923, 0.9762], ["Al", 0.8397, 0.4627, 0.6122], ["Al", 0.5718, 0.2758, 0.2806], ["O", 0.6226, 0.467, 0.3241], ["O", 0.1162, 0.9176, 0.6742], ["O", 0.2959, 0.4416, 0.4828], ["Hf", 0.4778, 0.7994, 0.7806], ["O", 0.8283, 0.8885, 0.6581], ["Hf", 0.7584, 0.4902, 0.1746], ["Hf", 0.4468, 0.7559, 0.418], ["O", 0.2675, 0.0537, 0.4257], ["O", 0.6051, 0.9158, 0.7155], ["O", 0.273, 0.5909, 0.6557], ["O", 0.5363, 0.1139, 0.2297], ["O", 0.2755, 0.6537, 0.0567], ["O", 0.4265, 0.0311, 0.8209], ["O", 0.098, 0.35, 0.0731], ["O", 0.5909, 0.1502, 0.976], ["Hf", 0.9563, 0.254, 0.1501], ["Al", 0.2502, 0.5567, 0.3746], ["O", 0.0541, 0.6382, 0.2192], ["O", 0.767, 0.2002, 0.8163], ["O", 0.1747, 0.0151, 0.9504], ["O", 0.4448, 0.6157, 0.8045], ["O", 0.6378, 0.7629, 0.5228], ["Hf", 0.9619, 0.7508, 0.0965], ["O", 0.6775, 0.2565, 0.4062], ["Al", 0.3961, 0.5171, 0.5836], ["O", 0.1627, 0.465, 0.8053], ["Hf", 0.6549, 0.9365, 0.5349], ["O", 0.8833, 0.3824, 0.2651], ["O", 0.1287, 0.8252, 0.0361], ["Hf", 0.6253, 0.087, 0.7913], ["O", 0.0265, 0.5849, 0.9835], ["O", 0.6502, 0.7026, 0.7979], ["O", 0.6447, 0.1111, 0.6026], ["O", 0.9713, 0.1145, 0.6066], ["O", 0.4952, 0.6025, 0.5098], ["Hf", 0.3188, 0.8293, 0.0865], ["O", 0.9533, 0.0137, 0.8426], ["O", 0.343, 0.8018, 0.8987], ["Hf", 0.3921, 0.0176, 0.2993], ["O", 0.0359, 0.7761, 0.5107], ["Hf", 0.287, 0.2454, 0.4574], ["O", 0.6916, 0.956, 0.921], ["O", 0.2564, 0.1854, 0.7988], ["O", 0.8046, 0.9576, 0.4423], ["O", 0.4643, 0.2844, 0.4104], ["O", 0.8457, 0.5939, 0.5244], ["Hf", 0.149, 0.5339, 0.1063], ["Hf", 0.2763, 0.6134, 0.8676], ["Hf", 0.1404, 0.4715, 0.6131], ["Al", 0.1057, 0.9862, 0.0954], ["O", 0.1543, 0.2987, 0.599], ["Al", 0.321, 0.0744, 0.9407], ["O", 0.2996, 0.2148, 0.0113], ["O", 0.3924, 0.1836, 0.5826], ["O", 0.4766, 0.4191, 0.6646], ["O", 0.3795, 0.8099, 0.6337], ["O", 0.6802, 0.4445, 0.5858], ["O", 0.8691, 0.1585, 0.2853], ["Hf", 0.5842, 0.0036, 0.0757], ["Hf", 0.0745, 0.8874, 0.8521], ["O", 0.5275, 0.2284, 0.7555], ["O", 0.2187, 0.9624, 0.2064], ["Hf", 0.651, 0.7445, 0.1537], ["O", 0.2136, 0.4513, 0.2521], ["O", 0.5899, 0.7054, 0.3142]]}, "run_times": ["r²SCAN and HSE06 on the channel's crystal in our DFT code (8 atoms): 8 s on 16 vCPUs (Intel Xeon).", "melt, quench and vibrations of the glass with PET-MAD, 6 runs (114 atoms): 2,317 to 2,909 s each on 4 vCPUs (AMD EPYC).", "r²SCAN relaxation of the glass in our DFT code, 6 runs (114 atoms): 196 to 564 s each on 16 vCPUs (AMD EPYC, Intel Xeon).", "levels of the glass in our DFT code, once with HSE06 and twice with dielectric-dependent PBE0, 6 runs (114 atoms): 466 to 752 s each on 16 vCPUs (AMD EPYC).", "melt and quench of the insulator on the channel with PET-MAD, 10 runs (277 atoms): 1,115 to 5,587 s each on 16 vCPUs (AMD EPYC, Intel Xeon).", "r²SCAN relaxation of the stack in our DFT code, 10 runs (373 atoms): 176 to 544 s each on 16 vCPUs (AMD EPYC, Intel Xeon)."]}